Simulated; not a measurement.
{"material": "amorphous La₀.₈Ti₀.₂O₁.₆ on 4H-SiC", "family": "amorphous insulators on GaN and silicon carbide", "design": {"channel": "4H-SiC", "host": "La", "guest": "Ti", "share": 0.2, "nitrogen": 0}, "what": "band alignment of amorphous La₀.₈Ti₀.₂O₁.₆ on 4H-SiC(0001)", "method": "The line-up is the mean of 10 stacks in r²SCAN, and the insulator's edges are the median of 6 vibrating cells in dielectric-dependent PBE0. All were quenched with the learned potential PET-MAD. The channel's edges are HSE06's, with spin–orbit coupling. The code is our DFT code, but for the channel's lattice and spin–orbit shift and the permittivity, which are VASP's. The interfaces are abrupt, with no interlayer. A stack has a gap if r²SCAN gives it over 0.3 eV at its one k-point. The others are averaged in, and the barriers are unsound if they are the majority. The optical permittivity is from r²SCAN in VASP.", "check_against_measurements": {"summary": "Barriers for holes were compared with 18 photoemission values from three groups, mostly of simple oxides on GaN. A change of insulator within one group's values was 0.63 eV off, against 1.03 eV for predicting no change, but among the metal oxides alone it was hardly better than predicting no change. Barriers for electrons failed the same check (1.6 eV off, no better than no change), and oxynitrides, the interface's own dipole and the other properties are unchecked.", "properties": {"barrier for holes": {"bar": "missed, with an error in a change of 0.63 eV, where 0.5 was allowed and predicting no change gives 1.03", "least_change_taken_as_resolved": "0.65 eV"}}, "failed": {"barrier for electrons": "an error in a change of 1.63 eV, against a bar of 0.50 and 1.60 for predicting no change"}}, "known_limit": "Against 12 measured cases on GaN and SiC, ten of this method's conduction edges were within about 0.8 eV, as often high as low. MgO's was about 3 eV too low, and that of an oxide of Al and Ti 1.5 eV too high. So a change in the barrier for electrons between insulators was no better than predicting none.", "caveats": ["By our own rule, a cell is partly crystallised if its cations' strongest Bragg peak is over half a perfect crystal's. Glassy ones have 0.15 to 0.4 of it, and some lie between.", "The hybrid's gaps of these glasses can miss those of real films by about 2 eV either way. Silica's is 9.9 eV against a measured 8.9 (Afanas'ev and Stesmans, 2000), and MgO's barriers on GaN are 2.3 eV for holes and 0.1 for electrons, against a measured 1.2 and 2.8 (Supardan and colleagues, 2019)."], "percent_of_stacks_with_a_gap": 100.0, "channel_gap_ev": 3.137, "values": {"electron_barrier_ev": 0.369, "hole_barrier_ev": 1.948, "insulator_gap_ev": 5.455, "density_g_cm3": 5.736, "optical_permittivity": 4.23}, "standard_errors_of_sampling": {"electron_barrier_ev": 0.154, "hole_barrier_ev": 0.12, "insulator_gap_ev": 0.103, "density_g_cm3": 0.045, "optical_permittivity": 0.022}, "partly_crystallised_but_counted_with_the_rest": {"stacks": "2 of 10", "cells_of_the_glass": "1 of 6"}, "definitions": "The barrier for holes is the channel's valence edge less the insulator's, and that for electrons is the insulator's conduction edge less the channel's. By our own rule, the glass's valence edge passes over one filled level for every 20 anions, which in oxides usually puts it 0.2 to 0.7 eV under the highest, and with nitrogen can put it further. Its conduction edge passes over up to as many empty levels that are spread over fewer than ten atoms.", "run_times": ["r²SCAN and HSE06 on the channel's crystal in our DFT code (8 atoms): 8 s on 16 vCPUs (Intel Xeon).", "melt, quench and vibrations of the glass with PET-MAD, 6 runs (91 atoms): 893 to 1,368 s each on 4 vCPUs (AMD EPYC, Intel Xeon).", "r²SCAN relaxation of the glass in our DFT code, 6 runs (91 atoms): 183 to 804 s each on 16 vCPUs (AMD EPYC, Intel Xeon).", "levels of the glass in our DFT code, once with HSE06 and twice with dielectric-dependent PBE0, 6 runs (91 atoms): 216 to 385 s each on 16 vCPUs (AMD EPYC).", "melt and quench of the insulator on the channel with PET-MAD, 10 runs (271 atoms): 1,094 to 1,405 s each on 16 vCPUs (AMD EPYC).", "r²SCAN relaxation of the stack in our DFT code, 10 runs (367 atoms): 263 to 639 s each on 16 vCPUs (AMD EPYC, Intel Xeon)."]}